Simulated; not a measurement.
{"formula": "RbLiSe", "space_group": "P4/nmm", "property": "electric field gradients and quadrupole couplings", "method": {"name": "r²SCAN+rVV10", "program": "dft", "known_error": "In our tests on 74 crystals, 83 quadrupole couplings of various elements lay typically 10% from the measured ones, and within 25% four times in five, though small ones can be far off."}, "notes": ["The gradients are for atoms at rest. Vzz is the tensor's principal value of largest size. A coupling is the size of eQVzz/h, for the isotope's tabulated quadrupole moment Q (Stone, IAEA, INDC(NDS)-0833, 2021).", "The remaining notes are on the crystal's structure and ground state.", "The gap in r²SCAN+rVV10 is typically 20 to 30% too narrow, by our tests."], "caution": "The crystal's structure or ground state is in some doubt; see the notes after the results.", "structure": {"origin_choice": 2, "cell": {"a": 4.577, "c": 7.442}, "sites": [["Rb", "2c", 0.25, 0.25, 0.3417], ["Li", "2a", 0.75, 0.25, 0], ["Se", "2c", 0.25, 0.25, 0.8187]], "relaxed_in": "r²SCAN+rVV10", "starting_structure": "a calculated one from the Materials Project"}, "values": {"sites": {"Rb": {"Vzz_1e21_V_per_m2": 0.73, "asymmetry": 0.0, "isotope": "87Rb", "quadrupole_coupling_size_MHz": 2.36, "highest_NQR_line_MHz": 1.18}, "Li": {"Vzz_1e21_V_per_m2": 0.076, "asymmetry": 0.0, "Vzz_axis": "along c", "isotope": "7Li", "quadrupole_coupling_size_MHz": 0.074, "highest_NQR_line_MHz": 0.037}, "Se": {"Vzz_1e21_V_per_m2": 1.14, "asymmetry": 0.0}}}, "ground_state": {"method": "r²SCAN+rVV10", "program": "dft", "energy_above_hull_meV_per_atom": 0, "magnetic_order": "none"}, "notes_on_the_results": {"notes": ["The remaining notes are on the crystal's structure and ground state.", "Learned potentials relaxed some other structures of this formula and put them higher, and DFT didn't calculate them, so one may still be lower."]}, "run_times": {"this_property": ["r²SCAN+rVV10 single point with electric field gradients (6 atoms, 256 k-points): 6 s on 4 vCPUs (AMD EPYC)."]}}